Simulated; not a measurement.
{"formula": "C16H16ClNO2S2", "space_group": "Pc", "property": "electric field gradients and quadrupole couplings", "method": {"name": "r²SCAN+rVV10", "program": "dft", "known_error": "In our tests on 74 crystals, 83 quadrupole couplings of various elements lay typically 10% from the measured ones, and within 25% four times in five, though small ones can be far off."}, "notes": ["The gradients are for atoms at rest. Vzz is the tensor's principal value of largest size. A coupling is the size of eQVzz/h, for the isotope's tabulated quadrupole moment Q (Stone, IAEA, INDC(NDS)-0833, 2021). A site's number counts its element's sites in the structure's order.", "Our tests had no ²H, and no ¹⁴N in a molecule. Where water or a CH₃, NH₃ or NH₄ group turns, a measured coupling is an average, and can be far smaller.", "The remaining notes are on the crystal's structure and ground state.", "In a crystal of molecules, the gap in r²SCAN+rVV10 was typically 35 to 45% narrower than by G₀W₀ in our tests."], "caution": "Some of these results are doubtful; see the notes after them.", "values": {"sites": {"C1": {"Vzz_1e21_V_per_m2": 0.77, "asymmetry": 0.64}, "C2": {"Vzz_1e21_V_per_m2": 3.08, "asymmetry": 0.19}, "C3": {"Vzz_1e21_V_per_m2": -0.59, "asymmetry": 0.49}, "C4": {"Vzz_1e21_V_per_m2": -3.65, "asymmetry": 0.34}, "C5": {"Vzz_1e21_V_per_m2": 3.52, "asymmetry": 0.35}, "C6": {"Vzz_1e21_V_per_m2": 1.75, "asymmetry": 0.33}, "C7": {"Vzz_1e21_V_per_m2": -0.58, "asymmetry": 0.97}, "C8": {"Vzz_1e21_V_per_m2": 1.99, "asymmetry": 0.83}, "C9": {"Vzz_1e21_V_per_m2": 3.7, "asymmetry": 0.38}, "C10": {"Vzz_1e21_V_per_m2": -3.85, "asymmetry": 0.3}, "C11": {"Vzz_1e21_V_per_m2": 2.77, "asymmetry": 0.56}, "C12": {"Vzz_1e21_V_per_m2": 1.93, "asymmetry": 0.71}, "C13": {"Vzz_1e21_V_per_m2": -3.6, "asymmetry": 0.47}, "C14": {"Vzz_1e21_V_per_m2": 2.53, "asymmetry": 0.37}, "C15": {"Vzz_1e21_V_per_m2": 1.71, "asymmetry": 0.15}, "C16": {"Vzz_1e21_V_per_m2": 3.23, "asymmetry": 0.15}, "H1": {"Vzz_1e21_V_per_m2": 2.81, "asymmetry": 0.07, "isotope": "2H", "quadrupole_coupling_size_MHz": 0.194, "highest_NQR_line_MHz": 0.149}, "H2": {"Vzz_1e21_V_per_m2": 2.72, "asymmetry": 0.02, "isotope": "2H", "quadrupole_coupling_size_MHz": 0.188, "highest_NQR_line_MHz": 0.142}, "H3": {"Vzz_1e21_V_per_m2": 2.77, "asymmetry": 0.02, "isotope": "2H", "quadrupole_coupling_size_MHz": 0.191, "highest_NQR_line_MHz": 0.145}, "H4": {"Vzz_1e21_V_per_m2": 2.72, "asymmetry": 0.02, "isotope": "2H", "quadrupole_coupling_size_MHz": 0.188, "highest_NQR_line_MHz": 0.142}, "H5": {"Vzz_1e21_V_per_m2": 2.72, "asymmetry": 0.06, "isotope": "2H", "quadrupole_coupling_size_MHz": 0.188, "highest_NQR_line_MHz": 0.143}, "H6": {"Vzz_1e21_V_per_m2": 2.74, "asymmetry": 0.02, "isotope": "2H", "quadrupole_coupling_size_MHz": 0.19, "highest_NQR_line_MHz": 0.143}, "H7": {"Vzz_1e21_V_per_m2": 2.56, "asymmetry": 0.03, "isotope": "2H", "quadrupole_coupling_size_MHz": 0.177, "highest_NQR_line_MHz": 0.134}, "H8": {"Vzz_1e21_V_per_m2": 2.66, "asymmetry": 0.07, "isotope": "2H", "quadrupole_coupling_size_MHz": 0.184, "highest_NQR_line_MHz": 0.141}, "H9": {"Vzz_1e21_V_per_m2": 2.88, "asymmetry": 0.08, "isotope": "2H", "quadrupole_coupling_size_MHz": 0.199, "highest_NQR_line_MHz": 0.153}, "H10": {"Vzz_1e21_V_per_m2": 2.83, "asymmetry": 0.06, "isotope": "2H", "quadrupole_coupling_size_MHz": 0.196, "highest_NQR_line_MHz": 0.15}, "H11": {"Vzz_1e21_V_per_m2": 2.66, "asymmetry": 0.05, "isotope": "2H", "quadrupole_coupling_size_MHz": 0.184, "highest_NQR_line_MHz": 0.14}, "H12": {"Vzz_1e21_V_per_m2": 2.71, "asymmetry": 0.01, "isotope": "2H", "quadrupole_coupling_size_MHz": 0.187, "highest_NQR_line_MHz": 0.141}, "H13": {"Vzz_1e21_V_per_m2": 2.89, "asymmetry": 0.07, "isotope": "2H", "quadrupole_coupling_size_MHz": 0.2, "highest_NQR_line_MHz": 0.153}, "H14": {"Vzz_1e21_V_per_m2": 2.73, "asymmetry": 0.02, "isotope": "2H", "quadrupole_coupling_size_MHz": 0.188, "highest_NQR_line_MHz": 0.142}, "H15": {"Vzz_1e21_V_per_m2": 2.62, "asymmetry": 0.06, "isotope": "2H", "quadrupole_coupling_size_MHz": 0.181, "highest_NQR_line_MHz": 0.139}, "H16": {"Vzz_1e21_V_per_m2": 2.77, "asymmetry": 0.09, "isotope": "2H", "quadrupole_coupling_size_MHz": 0.192, "highest_NQR_line_MHz": 0.148}, "O1": {"Vzz_1e21_V_per_m2": 14.9, "asymmetry": 0.18, "isotope": "17O", "quadrupole_coupling_size_MHz": 9.25, "highest_NQR_line_MHz": 2.76}, "O2": {"Vzz_1e21_V_per_m2": -13.9, "asymmetry": 0.16, "isotope": "17O", "quadrupole_coupling_size_MHz": 8.6, "highest_NQR_line_MHz": 2.57}, "N": {"Vzz_1e21_V_per_m2": -7.65, "asymmetry": 0.17, "isotope": "14N", "quadrupole_coupling_size_MHz": 3.78, "highest_NQR_line_MHz": 3.0}, "S1": {"Vzz_1e21_V_per_m2": -21.8, "asymmetry": 0.82, "isotope": "33S", "quadrupole_coupling_size_MHz": 36.6, "highest_NQR_line_MHz": 20.2}, "S2": {"Vzz_1e21_V_per_m2": 19.9, "asymmetry": 0.87, "isotope": "33S", "quadrupole_coupling_size_MHz": 33.4, "highest_NQR_line_MHz": 18.7}, "Cl": {"Vzz_1e21_V_per_m2": 35.2, "asymmetry": 0.14, "Vzz_axis": "towards a neighbouring C", "isotope": "35Cl", "quadrupole_coupling_size_MHz": 69.6, "highest_NQR_line_MHz": 34.9}}}, "structure": {"cell": {"a": 4.76, "b": 11.261, "c": 13.855, "beta": 90.58}, "sites": [["C", "2a", 0, -0.003, 0], ["C", "2a", -0.0109, 0.4469, 0.2372], ["C", "2a", -0.0001, 0.1342, 0.4725], ["C", "2a", 0.0576, 0.4661, 0.0665], ["C", "2a", 0.0452, 0.0718, 0.2993], ["C", "2a", 0.1302, 0.4981, 0.6607], ["C", "2a", 0.1578, 0.1532, 0.3784], ["C", "2a", 0.2266, 0.1319, 0.7875], ["C", "2a", 0.3481, 0.4101, 0.6719], ["C", "2a", 0.4184, 0.4137, 0.4972], ["C", "2a", 0.4403, 0.3671, 0.7694], ["C", "2a", 0.4825, 0.3705, 0.5921], ["C", "2a", 0.7216, 0.3291, 0.1257], ["C", "2a", 0.7877, 0.3608, 0.2205], ["C", "2a", 0.8508, 0.3819, 0.0479], ["C", "2a", 0.8929, 0.0741, 0.9168], ["H", "2a", 0.0394, 0.4709, 0.3112], ["H", "2a", 0.0947, 0.186, 0.5311], ["H", "2a", 0.1412, 0.2453, 0.3543], ["H", "2a", 0.2142, 0.0244, 0.0191], ["H", "2a", 0.1624, 0.0806, 0.2328], ["H", "2a", 0.382, 0.1349, 0.3894], ["H", "2a", 0.477, 0.4424, 0.818], ["H", "2a", 0.6327, 0.3152, 0.7639], ["H", "2a", 0.6503, 0.3061, 0.5974], ["H", "2a", 0.68, 0.3197, 0.2802], ["H", "2a", 0.6742, 0.0525, 0.8986], ["H", "2a", 0.7833, 0.1656, 0.4634], ["H", "2a", 0.7983, 0.3586, 0.9741], ["H", "2a", 0.8697, 0.0128, 0.0633], ["H", "2a", 0.8227, 0.0903, 0.2841], ["H", "2a", 0.9005, 0.1676, 0.9363], ["O", "2a", 0.1915, 0.49, 0.488], ["O", "2a", 0.5435, 0.3908, 0.4235], ["N", "2a", 0.0606, 0.0524, 0.8306], ["S", "2a", 0.1865, 0.2788, 0.8345], ["S", "2a", 0.4536, 0.1007, 0.7002], ["Cl", "2a", 0.4746, 0.219, 0.1054]], "relaxed_in": "r²SCAN+rVV10", "starting_structure": "a measured one from the Crystallography Open Database"}, "ground_state": {"method": "r²SCAN+rVV10", "program": "dft", "energy_above_hull_meV_per_atom": 203, "magnetic_order": "none"}, "notes_on_the_results": {"notes": ["Among the atoms of Cl, Vzz lies along 2 different directions.", "By Löwdin's projections, Cl's p orbital along the axis of Vzz holds 1.27 electrons, and the two across it 1.93 each on average. These counts move charge from anions to cations, so they compare only between sites with like neighbours, and to about 0.03 electron. In our tests such counts followed large changes of a gradient, but not always those of about 10%.", "Where the asymmetry is near 1, Vzz's sign and axis say little.", "The remaining notes are on the crystal's structure and ground state.", "Its volume ends 7% smaller than in the measured structure from which it began. The calculation leaves out thermal and zero-point expansion."]}, "run_times": {"this_property": ["r²SCAN+rVV10 single point with electric field gradients (76 atoms, 60 k-points): 42 s on 16 vCPUs (AMD EPYC).", "r²SCAN+rVV10 single point (76 atoms, 60 k-points): 72 s on 16 vCPUs (AMD EPYC).", "Together these used 30 vCPU-minutes."]}}